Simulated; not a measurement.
{"material": "amorphous C₆₆B₃₄ at 2.006 g/cm³", "nominal_atomic_percent": {"B": 34.0, "C": 66.0}, "how_its_cells_were_made": "Learned potentials (NEPs) cooled 6 melts of about 100 atoms (starting temperature 3800 to 4100 K) at 8.3 to 34 K/ps, at the stated density. Of several coolings of each, the amorphous one of lowest energy was annealed by the learned potential PET-MAD. The amorphous ones were 4 from NEP89. VASP, in r²SCAN+rVV10 without spin, then relaxed each glass's atoms at 0 K. Springs hindered gas molecules from forming while it was hot. The density is an input. So fast a quench leaves far more dangling bonds than a real film has, and the composition may really crystallise or unmix.", "cells": 4, "density": {"method": "It's an input.", "g_per_cm3": 2.01}, "pressure": {"method": "The static pressure at that density, in r²SCAN+rVV10 by our DFT code.", "known_error": "It was within 1.5 GPa of VASP's in 19 films. It depends on the quench, and isn't a prediction of a deposited film's stress.", "gpa": -2.5}, "thermal_conductivity": {"method": "Calculated by the harmonic theory of Allen and Feldman, in r²SCAN+rVV10 without spin, by our plane-wave PAW DFT code. That relaxed each cell's atoms again at its volume, to 0.003 eV/Å, and found its force constants by perturbation theory, at 500 eV and the k-point (¼, ¼, ¼). They were interpolated to 4×4×4 wavevectors. The long-ranged forces of the Born charges are left out in every cell, where the filled and empty levels at that k-point, which may be a defect's, lie within 0.5 eV, and the levels there are smeared by 0.05 eV. A mode's diffusivity sums its couplings to the others by the heat flux, and we gave that sum's delta function a Gaussian's standard deviation of 2.3 to 2.4 meV, which is four spacings of the lower half of the modes. The modes have Bose–Einstein statistics, and the structure is frozen at every temperature. Anharmonicity, the long free paths of sound waves, any electrons' heat and a film's interfaces are left out.", "known_error": "It failed its check, and can read far too low. For 17 films of silicon nitride, silicon and carbon at room temperature, it gave a median 0.7 of the measured value, and 0.4 to 1.0 for eight in ten. It told them apart no better than one constant does. Hydrogenated silicon came out at a third of the measured value, and a bulk diamond-like carbon at under a tenth. Three carbon films read 0.8 to 1.5 at room temperature, and 0.4 to 0.9 at 100 K.", "numerical_tests": "In tests on ten networks' cells, more k-points moved the value at 300 K by 1% or less, and the Born charges' forces by up to 3%. Twice the atoms raised silicon's by 11%. VASP's force constants, with our own sum, agreed within about 1% in one cell.", "cautions": ["Some of these results are doubtful; see the notes after them."], "at_300_k_w_per_m_k": 1.64, "its_standard_error_over_the_cells": 0.03, "by_cell_at_300_k_w_per_m_k": {"1": 1.69, "2": 1.55, "3": 1.68, "4": 1.64}, "thermal_diffusivity_at_300_k_mm2_per_s": 0.882, "by_temperature_w_per_m_k": {"100 K": 0.442, "150 K": 0.787, "200 K": 1.12, "250 K": 1.41, "300 K": 1.64, "400 K": 1.99, "500 K": 2.21, "600 K": 2.35}, "notes_on_the_results": {"cautions": ["In every cell, halving or doubling the Gaussian changes the value at 100 K by 13 to 20%."]}}, "minimum_thermal_conductivity": {"method": "Cahill and Pohl's formula, for comparison, with the speeds of sound from Voigt's averages of VASP's r²SCAN+rVV10 elastic constants. For those a learned potential proposed how the ions follow a strain.", "known_error": "For 17 films, the value at 300 K was a median 0.75 of the measured one, and 0.55 to 1.5 for eight in ten. It told them apart no better than one constant does.", "longitudinal_and_transverse_speeds_km_per_s": [11.5, 6.49], "at_300_k_w_per_m_k": 1.7, "at_high_temperature_w_per_m_k": 3.0}, "thermodynamics": {"method": "Our harmonic sums over the same r²SCAN+rVV10 modes of our DFT code, at constant volume.", "known_error": "They weren't checked against measurements. They leave out anharmonicity, expansion, the glass transition and the configurational entropy.", "heat_capacity_j_per_g_k": {"100 K": 0.176, "150 K": 0.36, "200 K": 0.558, "250 K": 0.751, "300 K": 0.929, "400 K": 1.23, "500 K": 1.44, "600 K": 1.6}, "vibrational_entropy_at_300_k_j_per_k_and_mole_of_atoms": 7.13, "zero_point_energy_mev_per_atom": 142.0}, "vibrations": {"method": "Our sums over the same harmonic r²SCAN+rVV10 modes and Allen–Feldman diffusivities of our DFT code, with the cells pooled. A participation ratio is 1 where all atoms share a mode's energy equally.", "known_error": "They weren't checked against measurements. In four cells of various glasses, VASP's wavenumbers agreed within about 5 cm⁻¹ (root mean square). So small a cell describes the lowest band poorly, and overstates a localised mode's participation ratio.", "columns": ["per cent of the modes", "their mean diffusivity in mm²/s", "per cent of the conductivity at 300 K", "their mean participation ratio at Γ"], "by_wavenumber_per_cm": {"0 to 100": [0.7, 2.951, 5.4, 0.23], "100 to 200": [4.2, 1.308, 13.9, 0.45], "200 to 300": [6.5, 1.038, 15.7, 0.45], "300 to 400": [7.9, 0.948, 15.5, 0.48], "400 to 500": [9.1, 0.881, 14.4, 0.49], "500 to 600": [9.9, 0.839, 12.6, 0.51], "600 to 700": [10.2, 0.755, 9.6, 0.52], "700 to 800": [9.0, 0.633, 5.7, 0.48], "800 to 900": [5.6, 0.759, 3.3, 0.4], "900 to 1000": [6.5, 0.553, 2.1, 0.39], "1000 to 1100": [7.1, 0.355, 1.1, 0.37], "1100 to 1200": [7.3, 0.183, 0.4, 0.29], "1200 to 1300": [6.9, 0.107, 0.2, 0.2], "1300 to 1400": [5.0, 0.05, 0.0, 0.11], "1400 to 1500": [2.9, 0.024, 0.0, 0.06], "1500 to 1600": [0.9, 0.006, 0.0, 0.03], "1700 to 1800": [0.1, 0.0, 0.0, 0.02], "1800 to 1900": [0.1, 0.0, 0.0, 0.02], "1900 to 2000": [0.1, 0.0, 0.0, 0.02], "2000 to 2100": [0.1, 0.0, 0.0, 0.02]}}, "notes_on_the_results": {"remarks": ["2 of the 6 melts ended with crystallites or stacked layers, and are left out."]}, "run_times": ["r²SCAN+rVV10 relaxation, perturbation theory and Allen–Feldman sums in our DFT code, 4 runs (100 atoms): 299 to 358 s each on 16 vCPUs (AMD EPYC)."]}